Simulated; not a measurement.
{"step": "acac* + N2H4* → Hacac* + NH2NH*", "abbreviations": {"Hacac": "acetylacetone (enol), C5H8O2", "acac": "acetylacetonate, C5H7O2"}, "face": "Ru(0001)", "about": "Part of a network of reactions for the thermal atomic layer deposition of Ru on itself. The slab was cut from the crystal at rev-vdW-DF2's lattice (a = 2.711, c = 4.276 Å), and is 6.4 Å thick, with its lowest 50% of atoms held. In rev-vdW-DF2's tests of this slab with Cl, CO and an adatom, a finer k-mesh than the energies' moved an energy of adsorption by up to 0.01 eV (0.5%), a wider cell (where the site was the same) by 0.01 eV (0.6%), and more held layers by 0.07 eV (3.3%), where the percentages are of those energies' mean size.", "method": "Plane-wave PAW DFT in our DFT code. rev-vdW-DF2 made the structures and vibrations, from starts that learned potentials proposed, and r²SCAN+rVV10, optB88-vdW and RPBE are single points on those structures. optB88-vdW is close kin to rev-vdW-DF2, so their agreement shows little, and RPBE has no dispersion, so it binds large fragments too weakly. A star marks what is adsorbed. Each fragment is alone in its cell on a clean face, where a film that grows is crowded and rough. Energies are electronic, with no zero-point energy unless they say so. The slab is Ru64, with its lowest 32 atoms held, in a cell of 1.02 nm² by 25 Å, with a dipole correction. Its k-mesh is 2×2 shifted for structures and 3×3 shifted for energies, which are extrapolated from a Gaussian smearing of 0.2 eV. Each energy had a search for lower electronic states. rev-vdW-DF2's also tested for a magnet, and the other methods have spin only where it found one. Wavenumbers are with the slab held still, so by the reduced mass the stretch of a bond to one of its atoms is too low, by up to about half where that atom is much the lighter. Reactants and products are each at their lowest found, and apart, from runs that aren't among those timed here. Atoms count as bonded within 1.22 times the sum of their covalent radii plus 0.1 Å, and hollows of different stacking aren't told apart.", "search": "The learned potential PET-MAD began 18 scans and 40 guesses with the bonds half made, and refined the lowest, which it also tried at 24 other places. Another learned potential climbed from 32 copies of the lowest tops. DFT tried 2 of the lowest paths, and a lower one may exist. Moves between sites and conformers are taken to be faster than the step. One calculator jumped between all these structures, which is the likely cause of any warning on its trajectory's energy.", "known_errors": ["Against 15 barriers of small molecules on Ru, Rh, Ir and NiAl, derived from measurements (three are those of functionals that match molecular beams, one of them RPBE), the mean absolute error was 0.41 eV (46% of the mean size) in rev-vdW-DF2, 0.50 (55%) in r²SCAN+rVV10, 0.35 (39%) in optB88-vdW and 0.16 (18%) in RPBE. On average rev-vdW-DF2 put the 7 from the gas 0.56 eV (77%) too low, the 5 splittings on the surface 0.29 eV (31%) too low and the 3 recombinations 0.28 eV (22%) too high. In rev-vdW-DF2, 29 differences between them of over 0.2 eV (0.87 on average) were 58% off, and 86% had the right sign. So rev-vdW-DF2 missed our pass mark (0.2 eV and 25%, with differences under 50% off and 85% right in sign). RPBE met it. Trends between faces are barely tested. No measured case had a halogen, a precursor or a large ligand, or was on Mo or a silicide.", "A random 162 steps were searched again on PET-MAD alone, about three times as hard and from another seed. In rev-vdW-DF2 its top was over 0.1 eV lower (about 14% of a typical barrier) in 24, and that much higher in 11. Only 10 of the lower ones were converged saddles that lead to the products, and those were at most 0.5 eV lower.", "As a test of the program alone, VASP made r²SCAN+rVV10 single points on the same structures for 1099 steps of smaller fragments without spin. Its barriers differed from our DFT code's by a mean 0.004 eV (0.6% of their mean size), and by at most 0.03."], "outcome": "The top is a saddle that was converged on DFT's forces, with a negative curvature along its mode. DFT relaxations from its two sides gave the structures before and after it. Those could stop at 0.05 eV/Å, so either may be a shelf and no true minimum.", "top_above_the_reactants_eV": {"rev-vdW-DF2": 0.17, "r²SCAN+rVV10": 0.23, "optB88-vdW": 0.14, "RPBE": 0.25, "range": "0.11 eV, 56% of their mean size (0.09 eV without RPBE)"}, "reaction_energy_eV": {"rev-vdW-DF2": -0.15, "r²SCAN+rVV10": -0.14, "optB88-vdW": -0.13, "RPBE": -0.13, "range": "0.02 eV, 15% of their mean size (0.02 eV without RPBE)", "signs": "agree"}, "rates": {"about": "By transition-state theory, at kT/h over the highest in free energy of the top and the two sides, with no tunnelling, diffusion or count of equivalent paths. Where two fragments meet, a constant is per site, and is to be multiplied by both coverages. The adsorbate's atoms vibrate harmonically on a rigid slab, with imaginary modes and those under 50 cm⁻¹ raised to that, which understates the entropy of what is loosely bound.", "°C": [200, 300, 400], "forward": {"rev-vdW-DF2_zero_point_change_to_the_top_eV": -0.13, "rev-vdW-DF2_prefactor_over_the_top_at_300_°C_per_s": "1.4e+12", "log10_rate_constant_per_s": {"rev-vdW-DF2": [11.8, 11.8, 11.9], "r²SCAN+rVV10": [11.1, 11.3, 11.4], "optB88-vdW": [12.0, 12.0, 12.0], "RPBE": [10.8, 11.1, 11.2], "range": [1.2, 0.9, 0.8], "range_without_RPBE": [0.9, 0.7, 0.6]}}, "backward": {"rev-vdW-DF2_zero_point_change_to_the_top_eV": -0.1, "rev-vdW-DF2_prefactor_over_the_top_at_300_°C_per_s": "4.1e+12", "log10_rate_constant_per_s": {"rev-vdW-DF2": [10.3, 10.7, 11.0], "r²SCAN+rVV10": [9.8, 10.3, 10.7], "optB88-vdW": [10.7, 11.1, 11.4], "RPBE": [9.6, 10.1, 10.5], "range": [1.1, 1.0, 0.9], "range_without_RPBE": [0.9, 0.8, 0.7]}}}, "in_rev-vdW-DF2": {"apart": {"acac*": "C to 1 Ru (×2); O to 2 Ru (×2); C to 2 Ru", "N2H4*": "N to 1 Ru (×2)", "Hacac*": "C to 1 Ru (×3); O to 1 Ru (×2)", "NH2NH*": "N to 2 Ru; N to 1 Ru"}, "along_the_path": {"before": {"eV_against_the_top_on_the_structures_mesh": -0.43, "parting_N18–H19_Å": 1.04, "forming_O6–H19_Å": 1.95, "bonded": "C to 1 Ru (×3); O to 1 Ru; O to 2 Ru; N to 1 Ru (×2)"}, "top": {"eV_against_the_top_on_the_structures_mesh": 0.0, "parting_N18–H19_Å": 1.43, "forming_O6–H19_Å": 1.16, "bonded": "C to 1 Ru (×3); O to 1 Ru; O to 2 Ru; N to 1 Ru (×2)"}, "after": {"eV_against_the_top_on_the_structures_mesh": -0.03, "parting_N18–H19_Å": 1.71, "forming_O6–H19_Å": 1.04, "bonded": "C to 1 Ru (×3); O to 1 Ru; O to 2 Ru; N to 1 Ru (×2)"}}, "at_the_top": {"bonds_to_the_slab_Å": {"C5–Ru(s)": [2.27], "O6–Ru(s)": [2.18], "C7–Ru(s)": [2.22], "C9–Ru(s)": [2.13], "O14–Ru(s)": [2.17, 2.28], "N15–Ru(s)": [2.2], "N18–Ru(s)": [2.12]}, "own_bonds_Å": {"C1–C5": 1.51, "C5–O6": 1.41, "C5–C7": 1.43, "C7–C9": 1.49, "C9–C10": 1.51, "C9–O14": 1.43, "N15–N18": 1.47, "O6–H19": 1.16}, "bader_charge_e": -1.05, "bader_charges_e": {"C1": 0.03, "C5": 0.39, "O6": -1.07, "C7": -0.12, "C9": 0.34, "C10": 0.03, "O14": -0.99, "N15": -0.7, "N18": -0.73}, "work_function_eV": {"clean": 5.3, "with_it": 3.92}, "d_band_centre_of_the_bonded_atoms_when_clean_eV": -1.46, "largest_move_of_a_slab_atom_Å": 0.14, "wavenumbers_cm-1": "726i 108 125 141 166 184 188 205 243 248 257 286 302 335 353 373 430 460 481 510 544 558 602 658 689 747 804 827 897 899 984 1000 1014 1057 1079 1113 1165 1171 1243 1265 1334 1347 1364 1382 1412 1414 1418 1425 1560 1582 2882 2893 2948 2964 2979 3013 3023 3222 3322 3350", "structure_Å": "C1 0.00 0.00 3.08; H2 0.73 -0.73 2.69; H3 0.50 0.98 3.11; H4 -0.28 -0.30 4.10; C5 -1.24 0.06 2.21; O6 -1.90 -1.17 2.11; C7 -1.97 1.29 2.15; H8 -1.44 2.14 2.60; C9 -3.43 1.52 1.99; C10 -4.34 0.94 3.05; H11 -5.40 1.14 2.82; H12 -4.20 -0.14 3.13; H13 -4.10 1.40 4.04; O14 -3.67 2.92 1.77; N15 0.85 -3.63 2.12; H16 1.31 -2.93 2.71; H17 1.04 -4.58 2.49; N18 -0.59 -3.38 2.05; H19 -1.19 -2.08 2.21; H20 -1.06 -4.04 2.68; Ru(s) -1.07 0.97 0.14; Ru(s) -2.44 -1.38 0.01; Ru(s) -3.80 0.96 -0.03; Ru(s) -5.10 3.27 0.03; Ru(s) -2.48 3.36 0.02; Ru(s) 1.58 -3.66 0.05; Ru(s) -1.08 -3.72 0.02"}}, "notes_on_the_results": {"doubts": ["The minimum just before the top, with the reactants side by side, lies 0.32 eV below them apart, so the barrier from there is that much higher."]}, "run_times": ["a search for a fragment's poses with the learned potential PET-MAD (78 atoms): 223 s on 16 vCPUs (AMD EPYC).", "a search for a step's saddles with the learned potential PET-MAD (84 atoms): 1,213 s on 16 vCPUs (AMD EPYC).", "rev-vdW-DF2 search for a saddle and its ends in our DFT code, with the learned potential PET-MAD choosing the steps (84 atoms): 501 s on 16 vCPUs (AMD EPYC).", "rev-vdW-DF2 relaxation of a slab in our DFT code (64 atoms): 29 s on 16 vCPUs (AMD EPYC).", "rev-vdW-DF2 single point on a slab in our DFT code, with a search for lower electronic states, 3 runs (64 to 84 atoms): 18 to 426 s each on 16 vCPUs (AMD EPYC).", "r²SCAN+rVV10 single point on a slab in our DFT code, with a search for lower electronic states, 2 runs (64 to 84 atoms): 115 to 220 s each on 16 vCPUs (AMD EPYC).", "optB88-vdW single point on a slab in our DFT code, with a search for lower electronic states, 2 runs (64 to 84 atoms): 35 to 69 s each on 16 vCPUs (AMD EPYC).", "RPBE single point on a slab in our DFT code, with a search for lower electronic states, 2 runs (64 to 84 atoms): 31 to 72 s each on 16 vCPUs (AMD EPYC).", "searches for saddles and their ends with a learned potential, and not DFT (84 atoms): 8 s on one shared H100.", "rev-vdW-DF2 force constants of an adsorbate by finite differences in our DFT code, 4 runs (84 atoms): 500 to 559 s each on 16 vCPUs (AMD EPYC)."]}